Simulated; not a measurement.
{"formula": "FrSrSb", "space_group": "P4/nmm", "property": "Mössbauer parameters", "of": {"nucleus": "121Sb"}, "method": {"name": "r²SCAN+rVV10", "program": "dft", "known_error": "In our tests its isomer shifts missed 16 measured ones by 0.5 mm/s on average, and its quadrupole couplings missed 83 measured ones of various elements, three of them Sb's, by 10% in the median."}, "notes": ["The parameters are for atoms at rest. Velocities are for the γ ray of 37.13 keV. The coupling is eQVzz, for the ground level's tabulated quadrupole moment Q of −543 mb (Stone, IAEA, INDC(NDS)-0833, 2021).", "The isomer shift is against InSb, from the density at the nucleus by a straight line that is fitted to the measured shifts of 16 sites. In our tests that line put InSb itself at +0.47 mm/s, and not at zero. How well it ranks similar crystals hasn't been tested.", "Spin–orbit coupling is left out, which can move the gradients at and beside Sb. In our tests it moved some heavy elements' by next to nothing, and Bi's in Bi₂Se₃ by over half.", "The remaining notes are on the crystal's structure and ground state.", "Nearly all the compounds of Fr from which the hull is built are copies of like elements' compounds, so a missing competing phase is likelier than usual.", "The gap in r²SCAN+rVV10 is typically 20 to 30% too narrow, by our tests."], "values": {"sites": {"Sb": {"isomer_shift_mm_per_s": 1.15, "quadrupole_coupling_mm_per_s": -1.75, "Vzz_1e21_V_per_m2": 3.99, "asymmetry": 0, "Vzz_axis": "along c"}}}, "structure": {"origin_choice": 2, "cell": {"a": 5.688, "c": 8.901}, "sites": [["Fr", "2c", 0.25, 0.25, 0.3705], ["Sr", "2a", 0.75, 0.25, 0], ["Sb", "2c", 0.25, 0.25, 0.8077]], "relaxed_in": "r²SCAN+rVV10", "starting_structure": "a guess, made by putting other elements into another crystal's structure, with its cell estimated from like compounds, by learned potentials and a fit to DFT's volumes"}, "ground_state": {"method": "r²SCAN+rVV10", "program": "dft", "energy_above_hull_meV_per_atom": 0, "magnetic_order": "none"}, "notes_on_the_results": {"notes": ["By Löwdin's projections, Sb's valence shell holds 1.59 s and 4.31 p electrons, of which the p orbital along the axis of Vzz holds 1.42 electrons, and the two across it 1.44 each on average. These counts move charge from anions to cations, so they compare only between sites with like neighbours, and to about 0.03 electron. In our tests an imbalance of under 0.2 electron followed the gradient poorly. In a few test crystals an s electron was worth about −19 mm/s of shift, and a p electron +1."]}, "run_times": {"this_property": ["r²SCAN+rVV10 single point with electric field gradients (6 atoms, 150 k-points): 24 s on 4 vCPUs (Intel Xeon).", "r²SCAN+rVV10 single point (6 atoms, 150 k-points): 34 s on 4 vCPUs (AMD EPYC).", "Together these used 3.9 vCPU-minutes."]}}